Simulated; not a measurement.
{"molecule": "ZrOF2", "what": "How difluorooxozirconium ionises, takes up an electron and breaks into ions, in the gas", "formula": "F2OZr", "about": "Each species is calculated as one molecule in vacuum, in its lowest form found. Molecules are chosen to fill series, and some have never been made.", "series": ["The ions of MOF2, in the gas", "The ions of Zr(O)X2, in the gas", "The ions of ZrOFₙ, in the gas", "Ions by the loss of O from MOF2, in the gas", "Ions by the loss of O from Zr(O)X2, in the gas", "Ions by the loss of O from ZrOFₙ, in the gas", "Ions by the loss of F from MOF2, in the gas", "Ions by the loss of X from Zr(O)X2, in the gas"], "method": {"program": "PySCF 2.15.1, with density fitting. Our own code converges most of its orbitals, by direct minimisation, moves the atoms, and does some of its sums in a faster order.", "structures": "Relaxed in ωB97X-D3(BJ) and def2-TZVP (def2-SVP on C and H past 12 atoms), with core potentials beyond Kr, and with diffuse s and p functions for an anion. Differences of its forces gave the harmonic vibrations. Hirshfeld's charges and spins rest on spherical, spin-restricted Hartree–Fock atoms in their ground configurations, with fractional fillings.", "search": "A neutral's shapes, conformers and spins were searched with the learned potential OrbMol-v2, and then with DFT. Each ion was relaxed in its likely spins, first in def2-SVP, from the neutral's structure, from forms that the potential proposed and, with up to 8 atoms, from stretched and bent ones. It's the lowest form that any start reached, even if its bonds changed. Other isomers weren't searched for, and may lie lower.", "energies": "Differences of single points on those structures, with all electrons and scalar relativity (X2C), in x2c-TZVPPall with diffuse s, p and d functions (on H, x2c-TZVPall with a diffuse s). Each electronic state is the lowest found in ωB97X-D3(BJ), and the other methods start from it. Open shells are unrestricted, and so is a singlet where that was found to lower it. The main method is ωB97M-V, whose VV10 term is added after convergence, and B2GP-PLYP is a double hybrid. Each species has the spin that is lowest in ωB97M-V, unless all three other functionals put another lower. PBE0, and r²SCAN more so, tend to spread a hole or an extra electron too widely, which makes such ions too stable. An anion counts only if it holds its electron, in ωB97M-V and at its own structure, since the energy of one that doesn't depends on the basis.", "CCSD(T)": "On BHandHLYP's determinant of the same state, in x2c-QZVPPall with diffuse s to f functions (on H, x2c-TZVPPall with diffuse s and p). The empty orbitals are cut to the natural ones with fillings over about 10⁻⁴, and MP2 adds the rest. The valence is correlated, with the outer core of groups 1 to 12 and the filled d shell of groups 13 and 14. It isn't extrapolated to a complete basis.", "shared_terms": "Every method's value includes the same spin–orbit shift, from two-component X2C with Boettger's screening, in a split-valence basis, with 30% exact and 70% non-collinear Slater exchange, whose spin part is scaled where a transition metal's spin would otherwise change. In tests that scaling itself lowered a state by up to 0.14 eV (2% of an ionisation energy), and which states had it isn't recorded. The shift can also miss much of a degenerate level's lowering, which matters most in small radicals of heavy metals. Adiabatic values and thresholds are for 0 K, with the same unscaled zero-point energies. Vertical ones have none. An affinity is positive where the anion lies below the neutral.", "neutrals_whose_search_was_refined_in_PBE0-D3(BJ)_in_dft": ["ZrF2"]}, "checks_against_measurements": ["On 24 measured vertical ionisation energies of transition metals' compounds (d⁰ and d¹⁰ halides and oxides, metallocenes and two carbonyls), ωB97M-V is off by a mean of 0.22 eV (2.3%), which passes the limit of 5% that was set beforehand, as do its trends. It had no case like this one, so this counts as unchecked.", "On 23 measured adiabatic ionisation energies of transition metals' compounds (small oxides, carbonyls, Cp compounds and three monofluorides), ωB97M-V is off by a mean of 0.22 eV (2.9%), which passes the limit of 5% that was set beforehand, as do its trends. It had no case like this one, so this counts as unchecked.", "On 36 measured adiabatic electron affinities of transition metals' compounds (mostly oxides and carbonyls, with only two halides), ωB97M-V is off by a mean of 0.20 eV (9.8%), which passes the limit of 12% that was set beforehand, as do its trends. It had no case like this one, so this counts as unchecked.", "On 14 measured vertical detachment energies (two thirds of them of metal halides' closed-shell anions), ωB97M-V is off by a mean of 0.13 eV (2.7%), but that is too few to judge. It gave no value for 1 more. Its mean signed error is -2.0%, and its largest is 0.22 eV. Its differences between related molecules are 17% off, and 5 of the 5 that are clearly not zero have the right sign. The other methods' mean errors are PBE0-D3(BJ) 11.1% on 14, r²SCAN-D4 15.0% on 14, B2GP-PLYP-D3(BJ) 5.4% on 14, CCSD(T) 1.2% on 14.", "On 16 measured thresholds of dissociative ionisation (of halomethanes, three hydrides and three carbonyls), ωB97M-V is off by a mean of 0.25 eV (2.1%), which passes the limit of 3% that was set beforehand, as do its trends. It had no case like this one, so this counts as unchecked.", "Vertical affinities and the other thresholds have no check of their own."], "check_of_the_search": "120 of these molecules, of up to 25 atoms, were drawn at random and calculated again from other starts, with twice the search. Of 63 main-group ones, 59 kept their ionisation energies and adiabatic affinity within 0.05 eV (about 0.5% of an ionisation energy), and in 1 a value changed by over 0.2 eV or only one search found the ion. Of 57 with a transition metal, 54 kept their ionisation energies and adiabatic affinity within 0.05 eV (about 0.5% of an ionisation energy), and in none a value changed by over 0.2 eV or only one search found the ion.", "check_in_a_second_code": "Psi4 1.11 repeated ωB97M-V's single points for 56 small molecules drawn at random, from its own first guess and with no search for the electronic state. Of 99 adiabatic ionisation energies and affinities, 88 agree within 0.02 eV (about 0.2% of an ionisation energy, or 1% of an affinity), and 9 differ by over 0.1 eV. In 8 of those Psi4's total energies are the higher, as they would be if it stopped in a higher state. The median difference is 0.3 meV. ", "doubts": ["Some of these results are doubtful; see the notes after them."], "ionisation": {"vertical_ionisation_energy": {"eV": {"ωB97M-V": 11.34, "PBE0-D3(BJ)": 11.23, "r²SCAN-D4": 11.13, "B2GP-PLYP-D3(BJ)": 11.61, "CCSD(T)": 11.61}, "agreement": "They agree on its sign, and span 0.48 eV (4% of ωB97M-V's).", "of_which_eV": {"spin–orbit": 0.0}}, "adiabatic_ionisation_energy": {"eV": {"ωB97M-V": 10.46, "PBE0-D3(BJ)": 10.38, "r²SCAN-D4": 10.32, "B2GP-PLYP-D3(BJ)": 10.69, "CCSD(T)": 10.69}, "agreement": "They agree on its sign, and span 0.37 eV (4% of ωB97M-V's).", "of_which_eV": {"zero-point": 0.0, "spin–orbit": 0.0}}, "the_ion's_relaxation_from_the_neutral's_structure_in_ωB97M-V_eV": -0.87, "the_orbital_that_is_emptied_in_ωB97M-V": {"percent_on": {"O 2p": 80, "Zr 4d": 10, "F 2p": 8}, "rms_radius_Å": 1.2, "without_that_electron_it_is_a": "doublet"}}, "attachment": {"vertical_electron_affinity": {"eV": {"ωB97M-V": 1.41, "PBE0-D3(BJ)": 1.53, "r²SCAN-D4": 1.52, "B2GP-PLYP-D3(BJ)": 1.46, "CCSD(T)": 1.5}, "agreement": "They agree on its sign, and span 0.12 eV (9% of ωB97M-V's).", "of_which_eV": {"spin–orbit": 0.0}}, "adiabatic_electron_affinity": {"eV": {"ωB97M-V": 1.54, "PBE0-D3(BJ)": 1.64, "r²SCAN-D4": 1.66, "B2GP-PLYP-D3(BJ)": 1.62, "CCSD(T)": 1.66}, "agreement": "They agree on its sign, and span 0.12 eV (8% of ωB97M-V's).", "of_which_eV": {"zero-point": 0.01, "spin–orbit": 0.0}}, "anion's_vertical_detachment_energy": {"eV": {"ωB97M-V": 1.67, "PBE0-D3(BJ)": 1.77, "r²SCAN-D4": 1.73, "B2GP-PLYP-D3(BJ)": 1.69, "CCSD(T)": 1.75}, "agreement": "They agree on its sign, and span 0.10 eV (6% of ωB97M-V's).", "of_which_eV": {"spin–orbit": 0.0}}, "the_ion's_relaxation_from_the_neutral's_structure_in_ωB97M-V_eV": -0.12, "the_extra_electron's_orbital_in_the_relaxed_anion_in_ωB97M-V": {"percent_on": {"Zr 5s": 45, "Zr 4d": 35, "beyond the free atoms' filled and partly filled shells": 18}, "rms_radius_Å": 2.0, "without_that_electron_it_is_a": "singlet"}}, "breaking": {"a_threshold_is": "The least energy that an electron has to bring, for two parts at rest in their lowest forms. An ion can appear later than that, since no barrier or rate of breaking is calculated, and attachment happens only at the molecule's resonances, which aren't calculated either. A negative threshold means that the step gives out energy. To break a bond into neutrals or an ion pair, an electron usually has to excite the molecule first, which can take several eV more than the energy given. Only the breaks that are listed were calculated, and another, such as one within a ligand or the loss of H2 or HX, may need less.", "breaks": [{"parts": [{"species": "ZrF2", "name": "zirconium difluoride", "spins": {"ZrF2": "triplet"}, "notes": ["Its ions weren't calculated here."]}, {"species": "O", "name": "oxygen atom", "spins": {"O": "triplet", "O⁺": "quartet", "O⁻": "doublet"}, "in_ωB97M-V_eV": {"adiabatic ionisation energy": 13.79, "adiabatic electron affinity": 1.47}}], "thresholds": [{"bond dissociation energy at 0 K": "ZrOF2 → ZrF2 + O", "eV": {"ωB97M-V": 7.47, "PBE0-D3(BJ)": 7.29, "r²SCAN-D4": 7.47, "B2GP-PLYP-D3(BJ)": 7.59, "CCSD(T)": 7.61}, "agreement": "They agree on its sign, and span 0.32 eV (4% of ωB97M-V's).", "of_which_eV": {"zero-point": -0.09, "spin–orbit": -0.01}}, {"dissociative ionisation": "e⁻ + ZrOF2 → ZrF2 + O⁺ + 2 e⁻", "eV": {"ωB97M-V": 21.26, "PBE0-D3(BJ)": 21.12, "r²SCAN-D4": 21.16, "B2GP-PLYP-D3(BJ)": 21.24, "CCSD(T)": 21.11}, "agreement": "They agree on its sign, and span 0.15 eV (1% of ωB97M-V's).", "of_which_eV": {"zero-point": -0.09, "spin–orbit": -0.01}, "dissociation_energy_of_ZrOF2⁺_into_these_in_ωB97M-V_eV": 10.8}, {"dissociative attachment": "e⁻ + ZrOF2 → ZrF2 + O⁻", "eV": {"ωB97M-V": 6.0, "PBE0-D3(BJ)": 5.92, "r²SCAN-D4": 5.98, "B2GP-PLYP-D3(BJ)": 6.22, "CCSD(T)": 6.21}, "agreement": "They agree on its sign, and span 0.30 eV (5% of ωB97M-V's).", "of_which_eV": {"zero-point": -0.09, "spin–orbit": -0.01}, "dissociation_energy_of_ZrOF2⁻_into_these_in_ωB97M-V_eV": 7.55}]}, {"parts": [{"species": "ZrOF", "name": "fluorooxozirconium", "spins": {"ZrOF": "doublet", "ZrOF⁺": "singlet", "ZrOF⁻": "singlet"}, "in_ωB97M-V_eV": {"adiabatic ionisation energy": 7.1, "adiabatic electron affinity": 1.48}}, {"species": "F", "name": "fluorine atom", "spins": {"F": "doublet", "F⁺": "triplet", "F⁻": "singlet"}, "in_ωB97M-V_eV": {"adiabatic ionisation energy": 17.43, "adiabatic electron affinity": 3.34}}], "thresholds": [{"bond dissociation energy at 0 K": "ZrOF2 → ZrOF + F", "eV": {"ωB97M-V": 6.57, "PBE0-D3(BJ)": 6.35, "r²SCAN-D4": 6.45, "B2GP-PLYP-D3(BJ)": 6.46, "CCSD(T)": 6.51}, "agreement": "They agree on its sign, and span 0.22 eV (3% of ωB97M-V's).", "of_which_eV": {"zero-point": -0.05, "spin–orbit": 0.0}}, {"dissociative ionisation": "e⁻ + ZrOF2 → ZrOF⁺ + F + 2 e⁻", "eV": {"ωB97M-V": 13.67, "PBE0-D3(BJ)": 13.56, "r²SCAN-D4": 13.65, "B2GP-PLYP-D3(BJ)": 13.63, "CCSD(T)": 13.68}, "agreement": "They agree on its sign, and span 0.12 eV (1% of ωB97M-V's).", "of_which_eV": {"zero-point": -0.04, "spin–orbit": 0.0}, "dissociation_energy_of_ZrOF2⁺_into_these_in_ωB97M-V_eV": 3.21}, {"dissociative ionisation": "e⁻ + ZrOF2 → ZrOF + F⁺ + 2 e⁻", "eV": {"ωB97M-V": 24.0, "PBE0-D3(BJ)": 23.78, "r²SCAN-D4": 23.98, "B2GP-PLYP-D3(BJ)": 23.83, "CCSD(T)": 23.84}, "agreement": "They agree on its sign, and span 0.22 eV (1% of ωB97M-V's).", "of_which_eV": {"zero-point": -0.05, "spin–orbit": 0.0}, "dissociation_energy_of_ZrOF2⁺_into_these_in_ωB97M-V_eV": 13.54}, {"dissociative attachment": "e⁻ + ZrOF2 → ZrOF⁻ + F", "eV": {"ωB97M-V": 5.09, "PBE0-D3(BJ)": 5.03, "r²SCAN-D4": 5.11, "B2GP-PLYP-D3(BJ)": 5.01, "CCSD(T)": 4.81}, "agreement": "They agree on its sign, and span 0.30 eV (6% of ωB97M-V's).", "of_which_eV": {"zero-point": -0.06, "spin–orbit": -0.01}, "dissociation_energy_of_ZrOF2⁻_into_these_in_ωB97M-V_eV": 6.63}, {"dissociative attachment": "e⁻ + ZrOF2 → ZrOF + F⁻", "eV": {"ωB97M-V": 3.23, "PBE0-D3(BJ)": 3.13, "r²SCAN-D4": 3.17, "B2GP-PLYP-D3(BJ)": 3.1, "CCSD(T)": 3.17}, "agreement": "They agree on its sign, and span 0.13 eV (4% of ωB97M-V's).", "of_which_eV": {"zero-point": -0.05, "spin–orbit": 0.0}, "dissociation_energy_of_ZrOF2⁻_into_these_in_ωB97M-V_eV": 4.77}, {"ion pair": "e⁻ + ZrOF2 → ZrOF⁺ + F⁻ + e⁻", "eV": {"ωB97M-V": 10.33, "PBE0-D3(BJ)": 10.34, "r²SCAN-D4": 10.36, "B2GP-PLYP-D3(BJ)": 10.27, "CCSD(T)": 10.33}, "agreement": "They agree on its sign, and span 0.09 eV (1% of ωB97M-V's).", "of_which_eV": {"zero-point": -0.04, "spin–orbit": 0.0}}]}], "notes": ["Some or all of the channels that give an ion of ZrF2 are missing here, and they may need much less than those given."]}, "structures": [{"species": "ZrOF2", "spin": "singlet", "starts_relaxed": {"by the learned potential": 16, "by DFT": 5}, "in_ωB97X-D3(BJ)": {"parts": [{"part": "Zr", "count": 1, "Hirshfeld_charge_e": 1.1}, {"part": "O", "count": 1, "distances_Å": {"Zr–O": 1.734}, "Hirshfeld_charge_e": -0.48}, {"part": "F", "count": 2, "distances_Å": {"Zr–F": 1.945}, "Hirshfeld_charge_e": -0.31}], "angles_degrees": {"F–Zr–F": [123], "F–Zr–O": [114]}, "zero_point_energy_eV": 0.171, "harmonic_wavenumbers_cm⁻¹": "85 173 240 617 647 995", "atoms_Å": "Zr 0.000 0.000 0.000; O 0.268 -1.662 0.416; F -1.872 0.437 -0.300; F 1.248 1.228 0.847"}}, {"species": "ZrOF2⁺", "spin": "doublet", "⟨S²⟩_in_ωB97M-V": 0.76, "starts_relaxed": {"by the learned potential": 20, "by DFT": 8}, "in_ωB97X-D3(BJ)": {"parts": [{"part": "Zr", "count": 1, "Hirshfeld_charge_e": 1.47, "Hirshfeld_spin": 0.04}, {"part": "O", "count": 1, "distances_Å": {"Zr–O": 1.927}, "Hirshfeld_charge_e": -0.12, "Hirshfeld_spin": 0.94}, {"part": "F", "count": 2, "distances_Å": {"Zr–F": 1.845}, "Hirshfeld_charge_e": -0.18, "Hirshfeld_spin": 0.01}], "angles_degrees": {"F–Zr–F": [117], "F–Zr–O": [111]}, "zero_point_energy_eV": 0.167, "harmonic_wavenumbers_cm⁻¹": "107 166 171 731 755 762", "atoms_Å": "Zr 0.000 0.000 0.000; O 0.572 -1.812 -0.321; F -1.440 0.429 -1.071; F 1.438 1.154 -0.049"}}, {"species": "ZrOF2⁻", "spin": "doublet", "⟨S²⟩_in_ωB97M-V": 0.75, "starts_relaxed": {"by the learned potential": 20, "by DFT": 8}, "in_ωB97X-D3(BJ)": {"parts": [{"part": "Zr", "count": 1, "Hirshfeld_charge_e": 0.32, "Hirshfeld_spin": 0.98}, {"part": "O", "count": 1, "distances_Å": {"Zr–O": 1.775}, "Hirshfeld_charge_e": -0.59, "Hirshfeld_spin": 0.0}, {"part": "F", "count": 2, "distances_Å": {"Zr–F": 1.99}, "Hirshfeld_charge_e": -0.36, "Hirshfeld_spin": 0.01}], "angles_degrees": {"F–Zr–F": [114], "F–Zr–O": [112]}, "zero_point_energy_eV": 0.157, "harmonic_wavenumbers_cm⁻¹": "128 178 222 543 561 907", "atoms_Å": "Zr 0.000 0.000 0.000; O 0.045 -1.494 0.958; F -1.861 0.630 -0.316; F 1.214 1.397 0.732"}}], "notes_on_the_results": {"doubts": ["The singlet of ZrF2 lies too close to its triplet to be sure of its spin."]}, "run_times": ["search over shapes, conformers and spins, with the learned potential OrbMol-v2, 2 runs (3 to 4 atoms): 11 to 13 s each on 4 vCPUs (AMD EPYC, Intel Xeon).", "ωB97X-D3(BJ) relaxations of a neutral species, with its vibrations, and its single points in four functionals and with spin–orbit coupling, and its ions at that structure, its Hartree–Fock orbitals and its dipole in small fields, in PySCF, 4 runs (1 to 4 atoms): 14 to 288 s each on 4 vCPUs (AMD EPYC, Intel Xeon).", "CCSD(T) in a quadruple-zeta basis, in PySCF, 10 runs (3 to 4 atoms): 35 to 401 s each on 8 vCPUs (AMD EPYC, Intel Xeon).", "search over the ions' shapes, conformers and spins, with the learned potential OrbMol-v2, 2 runs (3 to 4 atoms): 15 to 19 s each on 4 vCPUs (AMD EPYC, Intel Xeon).", "ωB97X-D3(BJ) relaxations of a cation, with its vibrations, and its single points in four functionals and with spin–orbit coupling, in PySCF, 4 runs (1 to 4 atoms): 7 to 314 s each on 4 vCPUs (AMD EPYC).", "ωB97X-D3(BJ) relaxations of an anion, with its vibrations, and its single points in four functionals and with spin–orbit coupling, in PySCF, 4 runs (1 to 4 atoms): 10 to 329 s each on 4 vCPUs (AMD EPYC, Intel Xeon).", "ωB97X-D3(BJ) relaxations of a neutral species, with its vibrations, and its single points in four functionals and with spin–orbit coupling, in PySCF (3 atoms): 160 s on 4 vCPUs (AMD EPYC).", "CCSD(T) in a quadruple-zeta basis, in PySCF, 6 runs (1 atoms): 5 to 10 s each on 4 vCPUs (AMD EPYC)."]}